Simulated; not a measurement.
{"formula": "Zr3Co4Ga2", "space_group": "C2/m", "property": "plasma frequency and Fermi velocity", "method": {"name": "r²SCAN", "program": "The DFT code and BoltzTraP2 26.3.1", "known_error": "In our tests on 28 metals, its plasma frequencies missed the measured ones by 13% in the median and were mostly too high, most of all in the magnets Fe and FeSn, at 1.7 and 2.6 times the measured."}, "notes": ["BoltzTraP2 interpolated the bands from 574 irreducible k-points. The sums over the Fermi surface are at 300 K, without spin–orbit coupling. The plasma frequency is Drude's, unscreened. All electrons are taken to have one mean free path λ, which isn't calculated. Correlations that make electrons heavier are left out.", "These are the figures of the magnetic order that is given, and can change much with that order.", "The remaining notes are on the crystal's structure and ground state.", "r²SCAN puts the magnetic metals Cr, Fe and Co too low in energy beside many of their compounds, so one that has been made can seem unstable, most of all where that element is among its competing phases.", "r²SCAN can give a metal moments that are too large, or that the real one lacks, and can choose the wrong order."], "values": {"plasma_frequency_eV": 2.28, "rms_fermi_velocity_1e5_m_per_s": 2.14, "resistivity_times_mean_free_path_1e-16_ohm_m2": 22.4, "lowest_plasma_frequency_eV": 1.61, "highest_plasma_frequency_eV": 2.79, "resistivity_times_mean_free_path_along_best_axis_1e-16_ohm_m2": 15.7, "resistivity_times_mean_free_path_along_worst_axis_1e-16_ohm_m2": 41.6}, "structure": {"cell": {"a": 9.029, "b": 4.045, "c": 7.711, "beta": 95.74}, "sites": [["Zr", "2a", 0, 0, 0], ["Zr", "4i", 0.3702, 0, 0.6227], ["Co", "4i", 0.075, 0, 0.6244], ["Co", "4i", 0.27, 0, 0.9146], ["Ga", "4i", 0.3228, 0, 0.2261]], "relaxed_in": "r²SCAN", "starting_structure": "a calculated one from the Alexandria database"}, "ground_state": {"method": "r²SCAN", "program": "dft", "energy_above_hull_meV_per_atom": 147, "magnetic_order": "antiferromagnetic"}, "notes_on_the_results": {"notes": ["The plasma frequency is 2.79 eV along b, 2.28 at 16° from a and 1.61 at 16° from the normal to the ab plane, with a root mean square of 2.28. On their own k-mesh, these sums have 0.67 states per eV and atom at the Fermi level.", "The resistivity times λ is 15.7 × 10⁻¹⁶ Ω m² along b, 21.8 at 20° from a and 41.6 at 20° from the normal to the ab plane, with a harmonic mean of 22.4."]}, "run_times": {"this_property": ["r²SCAN single point with band energies, 6 runs (18 atoms, 384 k-points, spin-polarised): from 56 s (bands at 85 k-points) to 2.3 min (bands at 320 k-points) on 16 vCPUs, summing to 10 min.", "BoltzTraP2, band interpolation and Boltzmann transport, 3 runs (18 atoms, 22 bands): from 6 s (85 irreducible k-points) to 7 s (574 irreducible k-points) on 4 vCPUs (Intel Xeon), summing to 19 s.", "Together these used 2.7 vCPU-hours."]}}